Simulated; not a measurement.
{"property": "formation energy and charge levels of a defect in a 2D semiconductor or insulator", "host": "monolayer HfS₂ (1T)", "formula": "HfS2", "defect": "O on a site of S beside O on a site of S across the layer", "symbol": "O_S–O_S(across)", "series": ["Atoms on a site of S, beside another of the same across the layer, in monolayer HfS₂, with what is put in changing", "Monolayers with O on the site of an anion beside O on the site of an anion across the layer, with the host changing"], "method": "Plane-wave PAW DFT in our DFT code, on a free-standing monolayer that repeats only in its plane, with no symmetry and no vibrations. r²SCAN+rVV10 made 64 rough relaxations in a cell of 36 sites at one k-point, from different sites, remade bonds, random moves and net spins, and from the lowest neutral shapes among 120 relaxations in a learned potential. The search had no starts from the learned potential PET-MAD. In 3,051 other cases its starts gave a neutral form over 0.1 eV (4% of a typical gap) below the other first starts' in 1.0%, and such a form of another defect in 2.4%. That test covered only neutral states. r²SCAN+rVV10 relaxed the lowest few at each charge in the main cell of 108 sites at Γ, and HSE06, which has no dispersion here, relaxed the lowest few of those, and each charge's shape at the next. r²SCAN+rVV10 also tried HSE06's lowest. rev-vdW-DF2 relaxed only r²SCAN+rVV10's lowest, or failing that HSE06's. Each of these three functionals has its own lattice, which is held. Forces were brought under 0.025 eV/Å. The charges from −2 to +2 were tried. The screened hybrid is a single point on HSE06's structure. It is r²SCAN with a share of exact exchange that follows the sheet's calculated screening, from 10% at short range to 100% at long range. Spin–orbit coupling is only in the values that name it, which are single points with any moment along the normal. Each listed charge's lowest state in the main cell was tested by our DFT code's search for lower electronic states. A charged cell is corrected to a lone defect by our own form of the dielectric-slab correction (after Komsa and others, Phys. Rev. X 4, 031044), with r²SCAN+rVV10's static polarisabilities and the far atoms' potentials.", "lab_check_and_known_error": "This kind missed its lab check for levels, sites and ionisation energies, and passed it for the type of doping. The levels were measured by tunnelling in Mo and W dichalcogenides on substrates, while these sheets are free, and are themselves uncertain by 0.1 to 0.35 eV. With spin–orbit shifts added, HSE06's one-electron levels missed 21 measured depths by 0.30 eV on average (14% of the gap, against a mark of 10%), mostly by being shallower, and ordered 87% of clearly different pairs rightly. Its charge transition levels missed 12 by 0.29 eV (15%), the screened hybrid's by 0.27 (14%), and both ordered only 55% rightly. HSE06 had the measured type of doping in 24 of 26 cases, and the site, shape or spin in 10 of 14, some of them measured on thicker crystals, and two hosts' ionisation energies missed by 3% on average. Before doubtful measurements were set aside those were 25 of 29, 10 of 15 and, for three hosts, 6%. No formation energy was checked against a measurement. In r²SCAN+rVV10, and mostly in Mo and W dichalcogenides, a cell about twice as large moved formation energies and levels by 0.02 eV on average (under 1% of the mean energy or gap), though a shallow carrier's can move by 0.2. In that functional VASP repeated 49 formation energies to 0.02 eV on average (0.7% of their mean size), and 99 levels to under 0.01 eV (0.3% of the gap). In 59 cases from across this kind, a search with three times the starts found an HSE06 state that was over 0.1 eV lower (4% of a typical gap) at 10 of 195 charges, by up to 0.85 eV, though at none in a Mo or W dichalcogenide.", "definitions": "A defect counts as named while its guests stay near their sites and no other atom leaves its own by most of a bond. Other defects of the same atoms, such as swaps, weren't searched in full. Charge transition levels are thermodynamic, between the lowest shapes and spins found at each charge, and include the weakly screened energy of charging a sheet in vacuum. Of the band gaps, only the screened hybrid's and G₀W₀'s have that energy too, so a level just beyond another method's edge (a negative depth) can be inside a free sheet's gap. The screened hybrid's depths can be a few tenths of an eV too large, as its gap is mostly wider than G₀W₀'s and lacks spin–orbit coupling. A substrate or a dielectric would narrow the gap, and make donors and acceptors shallower. A carrier spreads over the cell if its mean weight on the outer half of the atoms is over 60% of that on all. A charge that is only such a carrier isn't counted, and a method that doesn't hold a charge has no value for its levels. A defect that is positive at mid-gap acts as a donor, and one that is negative as an acceptor, while a neutral one may still be a deep trap. There two charges are given where a level lies within 0.1 eV, and a neutral defect's spread carrier counts as given up. The screening length is 2π times the in-plane polarisability. One-electron levels are Kohn–Sham eigenvalues above that method's valence band, aligned by the far atoms with no charge correction. They're among the ten bands on either side of the last filled one, less those that spread over the cell. Without spin or spin–orbit coupling each holds two electrons. HSE06's solid reservoirs have r²SCAN+rVV10's cells, which are scaled to its own minimum unless they hold layers, chains or molecules. In a limit that is rich in one of the host's elements, the monolayer sets the other's, and no further compound is considered. A method in which the monolayer is unstable against its elements has no such limits. Heights count from the bent sheet, and nearest atoms are in Å from the defect's middle, with z along the normal. Moments are Hirshfeld's. A small v is a vacancy.", "notes": ["In r²SCAN+rVV10 the level to the charge +2 lies well inside the valence band, and isn't listed.", "At the charge +1, r²SCAN+rVV10 didn't hold a further hole at the defect.", "At the charge -1, r²SCAN+rVV10 didn't hold a further electron at the defect.", "At the charge -2, r²SCAN+rVV10 didn't hold a further electron at the defect."], "host_values": {"lattice_constants_Å": {"HSE06": [3.649], "r²SCAN+rVV10": [3.633], "rev-vdW-DF2": [3.629]}, "bonds_in_HSE06_Å": {"Hf–S": [2.55]}, "band_gap_eV": {"HSE06": 2.18, "screened hybrid": 3.05, "r²SCAN+rVV10": 1.63, "rev-vdW-DF2": 1.22, "r²SCAN+rVV10 with spin–orbit coupling": 1.56, "G₀W₀ from r²SCAN, on HSE06's structure": 3.04}, "valence_band_from_the_vacuum_eV": {"HSE06": -7.06, "screened hybrid": -7.5, "r²SCAN+rVV10": -6.71, "rev-vdW-DF2": -6.52, "r²SCAN+rVV10 with spin–orbit coupling": -6.64}, "static_screening_length_in_r²SCAN+rVV10_Å": 101.8, "carriers_trapped_by_the_perfect_sheet": {"about": "In the same cells and methods, the sheet with no defect was searched for a pair of holes or of electrons that traps itself, from joined atoms and broken bonds, and in HSE06 for a single carrier, from a few distortions. A positive depth means that they are lower trapped than in the band, and a negative one that the state is metastable. No barrier to trapping was calculated, and none of this was checked against a measurement.", "states": [{"carriers": "two holes", "structure_in_HSE06": "Of the host's atoms, these have drawn together: S–S from 3.65 to 2.09 Å. Of the host's atoms, these have drawn apart: Hf–S from 2.55 to 3.66 Å (×2). The sheet bends by 0.2 Å across the cell.", "transition": "(+2/0)", "above_the_valence_band_eV": {"HSE06": -0.27, "screened hybrid": 0.06, "r²SCAN+rVV10": -0.7}}]}, "formation_energy_eV_per_formula_unit": {"HSE06": -5.32, "r²SCAN+rVV10": -5.21, "rev-vdW-DF2": -4.72}}, "formation_energy_when_neutral_eV": {"from O₂ gas and α-S": {"HSE06": -4.7, "r²SCAN+rVV10": -5.13, "rev-vdW-DF2": -5.18}, "on the two limits": "They are lower bounds, since a guest's own compounds with the host's elements may form first, which can raise them by several eV.", "Hf-rich, with O from O₂ gas": {"HSE06": -10.01, "r²SCAN+rVV10": -10.34, "rev-vdW-DF2": -9.9}, "S-rich, with O from O₂ gas": {"HSE06": -4.7, "r²SCAN+rVV10": -5.13, "rev-vdW-DF2": -5.18}}, "energy_to_part_it_into_its_two_neutral_defects_eV": {"HSE06": 0.05, "r²SCAN+rVV10": 0.04, "rev-vdW-DF2": 0.03}, "charge_with_the_Fermi_level_at_mid_gap": {"HSE06": "0", "screened hybrid": "0", "r²SCAN+rVV10": "0", "rev-vdW-DF2": "0"}, "charges_stable_within_the_gap": {"HSE06": [0], "screened hybrid": [0]}, "charge_transition_levels": [], "agreement_of_the_methods": "HSE06, r²SCAN+rVV10 and rev-vdW-DF2 agree on the sign of the formation energy from the elements, and span 0.48 eV, or 9% of the largest. HSE06, screened hybrid, r²SCAN+rVV10 and rev-vdW-DF2 agree on its charge at mid-gap.", "states": [{"charge": 0, "method": "HSE06", "net_spin_μB": 0, "structure": "One O lies 0.73 Å inwards and 0.05 Å sideways from a site of S, with 3 Hf at 2.07 and 2.11 (×2) Å. One O lies 0.72 Å inwards and 0.05 Å sideways from a site of S, with 3 Hf at 2.07 and 2.11 (×2) Å. The two sites are 3.55 Å apart. The O and the other O are 2.60 Å apart.", "Bader_charges_e": ["O -1.35", "O -1.35"], "one_electron_levels_in_the_gap_eV": {"HSE06": [], "r²SCAN+rVV10 with spin–orbit coupling": []}, "nearest_atoms": ["O -0.96 0.55 0.68", "O 0.96 -0.55 -0.69", "Hf 2.63 -1.51 0.07", "Hf -2.63 1.52 -0.07", "Hf -0.83 -1.44 0.00", "Hf 0.83 1.44 0.00", "S -0.85 2.64 -1.53", "S 0.85 -2.64 1.52", "S -2.71 -0.58 -1.53", "S 2.71 0.58 1.52", "S 0.87 3.59 1.41", "S -2.67 -2.54 1.41", "S -0.87 -3.59 -1.42", "S 2.67 2.55 -1.42", "S -2.71 3.62 1.37", "S 2.71 -3.62 -1.38", "S 4.49 -0.54 -1.38", "S -4.49 0.54 1.37"]}], "run_times": ["r²SCAN+rVV10 single point in our DFT code (36 atoms): 14 s on 4 vCPUs (AMD EPYC).", "r²SCAN+rVV10 rough relaxations of the search, up to eight in turn, in our DFT code, 14 runs (36 atoms): 22 to 566 s each on 4 vCPUs (AMD EPYC 9755).", "relaxations with a learned potential, and not DFT (36 atoms): 7 s on one shared H100.", "r²SCAN+rVV10 single point in our DFT code, 3 runs (108 atoms): 45 to 125 s each on 16 vCPUs (AMD EPYC, AMD EPYC 9755).", "r²SCAN+rVV10 relaxation in our DFT code, 6 runs (108 atoms): 143 to 374 s each on 16 vCPUs (AMD EPYC 9755, Intel Xeon 6975P-C, Intel Xeon Platinum 8488C).", "HSE06 single point in our DFT code (108 atoms): 14 s on one H200.", "HSE06 relaxation in our DFT code (108 atoms): 18 s on one H100.", "HSE06 search for a lower electronic state in our DFT code (108 atoms): 73 s on one H100.", "r²SCAN+rVV10 search for a lower electronic state in our DFT code (108 atoms): 508 s on 16 vCPUs (AMD EPYC 9755).", "screened hybrid single point in our DFT code (108 atoms): 819 s on 16 vCPUs (AMD EPYC).", "screened hybrid single point with a search for a lower electronic state in our DFT code (108 atoms): 61 s on one H100.", "rev-vdW-DF2 single point in our DFT code (108 atoms): 36 s on 16 vCPUs (AMD EPYC).", "rev-vdW-DF2 relaxation with a search for a lower electronic state in our DFT code (108 atoms): 171 s on 16 vCPUs (AMD EPYC 9755).", "r²SCAN+rVV10 spin–orbit single point in our DFT code (108 atoms): 107 s on 32 vCPUs (AMD EPYC).", "r²SCAN+rVV10 spin–orbit single point with a search for a lower electronic state in our DFT code (108 atoms): 25 s on one H100."]}